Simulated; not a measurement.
{"material": "amorphous SiO₂/largely crystalline HfO₂ with an oxide layer of 50% Tb and 50% Zr", "family": "dipole layers between amorphous silica and largely crystalline hafnia", "design": {"dopant": "Zr", "codopant": "Tb", "share": 50}, "added_cations_1e14_per_cm2": {"Tb": 3.63, "Zr": 3.63}, "method": "Learned potentials made this structure. NEP89 quenched the two films, and PET-MAD relaxed them, and then, with every mass set to 25 u, melted the middle of the stack at 5000 K, held it at 3200 K for 4.5 ps, cooled it to 1400 K in 9 ps and then to 100 K, and relaxed it. r²SCAN in our DFT code at 500 eV (PAW, Γ point, dipole correction) then relaxed it for up to 12 steps, towards 0.12 eV/Å. Atoms tagged 0 stayed where the potentials put them, and those tagged 2 moved as one body. The undoped stacks' and crystalline oxides' values were calculated beforehand in our DFT code, with the same PAW files. A threshold shift is the vacuum step of a blank, which is the same stack with a layer of HfO₂, less this stack's. The learned potential is poor for open 4f shells, so it melted Y in place of Tb, and only the DFT relaxation tells the two apart. There Tb is trivalent, with its 4f electrons held in the core, so their levels are left out of the gap.", "check_against_measurements": "This method missed its check: for six elements, differences between mean shifts were 0.32 V off, where 0.25 was allowed and predicting no change gives 0.44. That supports a large change's direction, and not its size. The other quantities are unchecked. No measured shift was compared for Tb. No measured shift was compared for Zr.", "limits": "There is no silicon channel, gate metal or fixed charge, and the layer was put at the interface by hand. The potentials have no explicit long-range electrostatics. PET-MAD's energies favour large dipoles more than r²SCAN's do, so it probably exaggerates differences between layers. The slab's free faces can set its gap. The melt's height is fixed by an assumed volume for each oxide, which the added thickness mostly repeats.", "note": "This is one small glass. Its step scatters from glass to glass by 0.6 to 1.2 V, depending on the layer, so only the mean of many is a prediction. A state's shares are as our DFT code divides it among the atoms, and another division would give other shares.", "caution": "Some of these results are doubtful; see the notes after them.", "zero_of_the_shifts": "The blank only adds HfO₂ to HfO₂, which should shift nothing, yet its vacuum step lies 0.26 ± 0.05 V from that of the stack with no layer, for an unknown cause. So the zero of these shifts is unsure by about that much, and those from the blank were mostly more negative than the measured ones.", "threshold_shift_of_all_cells_V": {"mean": -0.348, "standard_error": 0.06, "cells": 125, "mean_from_the_stack_with_no_layer": -0.085}, "r2SCAN": {"vacuum_step_hafnia_less_silica_eV": -0.496, "slab_gap_eV": 4.313, "highest_filled_state_shares": {"O": 0.94, "Si": 0.0, "Hf": 0.06, "Zr": 0.0, "Tb": 0.0}, "lowest_empty_state_shares": {"O": 0.49, "Si": 0.1, "Hf": 0.14, "Zr": 0.26, "Tb": 0.02}, "threshold_shift_V": -1.089, "largest_force_left_eV_per_angstrom": 0.116, "dopants": {"Tb": {"effective_coordination_number": 5.5, "oxygen_bond_angstrom": 2.291, "share_of_its_oxygens_on_Si": 0.58, "share_of_its_oxygens_on_Hf": 0.32}, "Zr": {"effective_coordination_number": 4.99, "oxygen_bond_angstrom": 2.065, "share_of_its_oxygens_on_Si": 0.28, "share_of_its_oxygens_on_Hf": 0.61}}, "Si_O_Si_bridges": 41, "oxygens_on_one_Si": 13, "O_O_bonds": 0}, "structure_from_the_learned_potentials": {"cell_angstrom": [10.5, 10.5, 29.0], "elements": "O O Si O O O O Si O O O Si O O O Si O Si Si O O O O O O O Si O Si Si O O O Si O O Si O Si O Si O O O O Si O O Si O Si O O O O Si O O Si O O Si Si O O Si Si O Si Si O O O Hf O Hf O Hf Hf Hf Hf Hf O O O O O Hf O O O O O O O Hf O Hf O Hf O Hf O O Hf O Hf O Hf O O O Hf O O O O Hf O O O O O Hf O Hf Hf O O O Hf O Hf O O O O Hf O Hf O O O O Zr O O O Zr Tb O O O Tb Zr Tb Tb Zr O O O O O O O O", "tags": "0111011001111001111101001101100101010000011001100000110001111011000011011112221212222212111212112221222111221211112221221212112112111111222221211111111111111111111111", "positions_angstrom": [[8.967, 6.445, 8.25], [2.503, 7.607, 13.993], [0.565, 2.518, 14.81], [5.014, 6.967, 9.687], [9.405, 0.626, 8.136], [5.492, 7.82, 12.243], [9.28, 5.14, 10.42], [9.169, 3.607, 6.381], [5.308, 5.463, 5.423], [3.467, 4.789, 13.162], [0.634, 6.054, 13.134], [5.855, 7.915, 10.711], [1.476, 8.118, 11.503], [7.286, 8.563, 8.014], [1.901, 3.538, 7.663], [3.392, 0.672, 12.805], [9.374, 0.975, 10.903], [2.047, 4.315, 9.082], [9.767, 0.034, 9.621], [3.102, 9.414, 9.846], [4.008, 9.13, 7.503], [3.645, 4.742, 9.248], [6.119, 5.39, 7.855], [0.86, 5.498, 8.924], [8.869, 0.562, 13.49], [10.435, 8.452, 13.592], [3.455, 10.267, 8.498], [8.098, 2.819, 12.21], [1.846, 9.555, 10.848], [6.698, 5.622, 6.303], [3.082, 10.198, 5.341], [0.822, 10.26, 9.832], [2.336, 0.606, 7.675], [1.215, 7.565, 13.028], [7.866, 4.524, 5.956], [2.348, 6.947, 17.817], [9.377, 0.523, 6.51], [7.292, 7.122, 5.948], [1.704, 3.716, 6.061], [3.676, 7.601, 5.208], [1.979, 0.696, 6.08], [4.622, 0.491, 11.772], [4.498, 6.15, 15.463], [3.804, 6.419, 7.387], [4.608, 0.813, 9.021], [6.694, 3.059, 11.448], [6.094, 9.485, 10.264], [8.884, 2.026, 6.057], [8.414, 7.812, 8.925], [9.402, 3.874, 7.966], [4.685, 5.792, 8.578], [0.396, 0.261, 5.932], [1.668, 3.506, 10.393], [1.515, 3.819, 14.732], [2.661, 4.949, 5.498], [9.754, 5.168, 8.871], [0.123, 4.007, 5.699], [10.431, 2.572, 13.17], [9.215, 1.677, 12.4], [5.504, 3.145, 12.49], [7.486, 7.166, 10.304], [7.172, 8.71, 6.38], [7.936, 5.678, 11.177], [6.479, 1.769, 10.466], [8.358, 9.813, 6.011], [4.127, 9.036, 5.886], [3.829, 6.07, 5.804], [2.122, 2.226, 5.504], [4.28, 3.455, 13.49], [5.457, 0.498, 10.385], [5.762, 9.239, 5.714], [9.256, 8.96, 9.634], [2.16, 9.542, 18.107], [7.614, 2.792, 18.558], [7.162, 9.466, 20.113], [3.792, 9.25, 22.258], [0.291, 5.369, 23.738], [2.039, 1.413, 23.361], [3.953, 8.283, 18.293], [7.288, 4.006, 22.268], [5.779, 5.852, 19.572], [2.041, 6.666, 23.366], [9.031, 5.416, 21.786], [7.293, 7.814, 23.792], [9.028, 0.165, 21.775], [0.29, 7.812, 23.788], [3.8, 9.433, 20.109], [0.29, 4.003, 22.263], [7.366, 1.472, 20.09], [3.768, 1.468, 19.983], [9.493, 1.83, 18.81], [5.543, 8.136, 21.977], [7.468, 5.782, 15.659], [2.039, 5.415, 21.782], [0.659, 9.464, 16.201], [0.481, 8.024, 17.68], [7.288, 2.561, 23.79], [7.29, 9.252, 22.258], [9.037, 2.89, 21.974], [9.11, 5.616, 19.721], [9.039, 8.136, 21.974], [0.289, 9.251, 22.259], [7.285, 0.119, 23.732], [0.418, 4.245, 20.034], [7.153, 8.929, 17.238], [0.275, 9.838, 20.106], [9.036, 1.415, 23.36], [5.538, 2.889, 21.976], [2.121, 0.225, 19.723], [5.542, 5.418, 21.784], [6.963, 2.856, 16.552], [3.723, 1.416, 16.753], [0.262, 3.205, 18.079], [7.56, 0.421, 17.644], [3.792, 0.116, 23.731], [2.042, 2.886, 21.971], [0.29, 2.559, 23.783], [8.849, 10.484, 19.56], [5.537, 0.166, 21.772], [3.791, 7.81, 23.788], [7.243, 4.216, 20.062], [2.041, 8.136, 21.974], [7.541, 6.743, 19.651], [5.542, 6.665, 23.371], [10.222, 2.722, 16.164], [3.642, 2.873, 18.545], [5.538, 1.412, 23.361], [3.601, 4.18, 20.09], [5.574, 2.093, 18.447], [0.282, 0.118, 23.731], [5.628, 0.452, 19.758], [1.732, 1.842, 18.549], [2.147, 5.636, 19.515], [0.246, 6.691, 16.206], [3.166, 2.26, 13.099], [3.634, 8.741, 16.234], [7.287, 5.369, 23.748], [9.039, 6.666, 23.37], [3.787, 2.558, 23.79], [3.79, 4.002, 22.265], [2.037, 0.163, 21.778], [2.116, 4.321, 17.848], [3.79, 5.368, 23.74], [3.938, 6.749, 19.745], [5.898, 4.786, 16.074], [3.659, 10.347, 14.167], [5.283, 4.636, 18.014], [4.88, 3.288, 14.98], [2.55, 10.391, 16.052], [2.306, 5.823, 15.596], [8.454, 8.563, 15.541], [8.151, 6.059, 12.674], [6.812, 4.552, 10.78], [1.53, 4.144, 12.426], [9.779, 9.849, 14.81], [4.684, 8.166, 14.352], [9.109, 6.561, 14.591], [5.803, 1.133, 16.508], [9.019, 4.36, 18.147], [0.268, 6.758, 19.356], [5.278, 9.961, 18.011], [5.807, 7.452, 17.911], [6.166, 9.824, 15.607], [9.094, 8.859, 18.156], [2.068, 0.094, 12.068], [1.081, 0.973, 14.829]]}, "structure_after_r2SCAN": {"cell_angstrom": [10.5, 10.5, 29.0], "elements": "O O Si O O O O Si O O O Si O O O Si O Si Si O O O O O O O Si O Si Si O O O Si O O Si O Si O Si O O O O Si O O Si O Si O O O O Si O O Si O O Si Si O O Si Si O Si Si O O O Hf O Hf O Hf Hf Hf Hf Hf O O O O O Hf O O O O O O O Hf O Hf O Hf O Hf O O Hf O Hf O Hf O O O Hf O O O O Hf O O O O O Hf O Hf Hf O O O Hf O Hf O O O O Hf O Hf O O O O Zr O O O Zr Tb O O O Tb Zr Tb Tb Zr O O O O O O O O", "tags": "0111011001111001111101001101100101010000011001100000110001111011000011011112221212222212111212112221222111221211112221221212112112111111222221211111111111111111111111", "positions_angstrom": [[8.967, 6.445, 8.25], [2.419, 7.462, 13.754], [0.479, 2.222, 14.652], [5.009, 6.982, 9.636], [9.405, 0.626, 8.136], [5.514, 7.738, 12.158], [9.283, 5.114, 10.418], [9.169, 3.607, 6.381], [5.308, 5.463, 5.423], [3.204, 4.667, 13.097], [0.486, 5.94, 12.963], [5.874, 7.896, 10.648], [1.332, 7.985, 11.307], [7.286, 8.563, 8.014], [1.901, 3.538, 7.663], [3.371, 0.529, 12.751], [9.233, 0.929, 10.867], [2.048, 4.312, 9.071], [9.737, 0.024, 9.614], [3.067, 9.368, 9.795], [4.008, 9.13, 7.503], [3.638, 4.751, 9.247], [6.119, 5.39, 7.855], [0.86, 5.498, 8.924], [8.632, 0.408, 13.425], [10.349, 8.353, 13.441], [3.455, 10.267, 8.498], [7.908, 2.742, 12.25], [1.791, 9.444, 10.774], [6.698, 5.622, 6.303], [3.082, 10.198, 5.341], [0.794, 10.294, 9.841], [2.336, 0.606, 7.675], [1.095, 7.446, 12.851], [7.866, 4.524, 5.956], [2.261, 6.572, 17.602], [9.377, 0.523, 6.51], [7.292, 7.122, 5.948], [1.704, 3.716, 6.061], [3.676, 7.601, 5.208], [1.979, 0.696, 6.08], [4.637, 0.416, 11.744], [4.5, 5.896, 15.23], [3.804, 6.419, 7.387], [4.608, 0.813, 9.021], [6.6, 3.034, 11.333], [6.12, 9.458, 10.214], [8.884, 2.026, 6.057], [8.414, 7.812, 8.925], [9.402, 3.874, 7.966], [4.685, 5.792, 8.578], [0.396, 0.261, 5.932], [1.652, 3.428, 10.313], [1.35, 3.577, 14.633], [2.661, 4.949, 5.498], [9.754, 5.168, 8.871], [0.123, 4.007, 5.699], [10.278, 2.361, 13.072], [8.996, 1.55, 12.376], [5.271, 3.236, 12.172], [7.483, 7.134, 10.257], [7.172, 8.71, 6.38], [7.876, 5.608, 11.086], [6.492, 1.707, 10.399], [8.358, 9.813, 6.011], [4.127, 9.036, 5.886], [3.829, 6.07, 5.804], [2.122, 2.226, 5.504], [4.104, 3.352, 13.283], [5.464, 0.453, 10.363], [5.762, 9.239, 5.714], [9.256, 8.946, 9.632], [2.083, 9.16, 17.871], [7.538, 2.352, 18.252], [7.047, 9.04, 19.781], [3.685, 8.782, 21.959], [0.183, 4.9, 23.439], [1.932, 0.945, 23.062], [3.861, 7.875, 18.045], [7.18, 3.538, 21.969], [5.648, 5.404, 19.327], [1.933, 6.197, 23.067], [8.923, 4.948, 21.488], [7.185, 7.345, 23.494], [8.921, -0.303, 21.476], [0.183, 7.343, 23.49], [3.7, 9.024, 19.833], [0.182, 3.534, 21.964], [7.279, 1.048, 19.811], [3.683, 1.072, 19.701], [9.421, 1.398, 18.554], [5.436, 7.667, 21.678], [7.466, 5.45, 15.604], [1.932, 4.947, 21.484], [0.445, 9.33, 16.121], [0.414, 7.746, 17.527], [7.18, 2.092, 23.492], [7.182, 8.784, 21.959], [8.929, 2.421, 21.676], [8.992, 5.2, 19.433], [8.932, 7.667, 21.675], [0.182, 8.782, 21.961], [7.177, -0.35, 23.434], [0.295, 3.809, 19.766], [7.05, 8.518, 17.067], [0.193, 9.378, 19.783], [8.928, 0.947, 23.062], [5.431, 2.421, 21.678], [2.041, -0.158, 19.461], [5.434, 4.949, 21.486], [6.843, 2.457, 16.263], [3.634, 1.081, 16.534], [0.18, 2.799, 17.859], [7.479, 0.038, 17.354], [3.684, -0.352, 23.432], [1.934, 2.418, 21.673], [0.183, 2.091, 23.485], [8.761, 10.075, 19.296], [5.43, -0.302, 21.474], [3.683, 7.342, 23.49], [7.124, 3.772, 19.761], [1.933, 7.668, 21.675], [7.412, 6.302, 19.404], [5.434, 6.196, 23.072], [10.073, 2.264, 15.97], [3.568, 2.484, 18.257], [5.431, 0.943, 23.062], [3.523, 3.773, 19.825], [5.498, 1.689, 18.17], [0.175, -0.35, 23.432], [5.531, 0.059, 19.486], [1.644, 1.432, 18.27], [2.052, 5.232, 19.256], [0.219, 6.509, 15.982], [3.046, 2.117, 12.923], [3.431, 8.382, 16.01], [7.18, 4.901, 23.45], [8.932, 6.198, 23.071], [3.68, 2.09, 23.492], [3.683, 3.534, 21.966], [1.93, -0.305, 21.479], [2.015, 3.933, 17.613], [3.683, 4.9, 23.441], [3.831, 6.34, 19.512], [5.83, 4.488, 15.855], [3.708, 10.235, 14.111], [5.113, 4.229, 17.739], [4.773, 3.092, 14.716], [2.406, 10.089, 15.868], [2.263, 5.612, 15.343], [8.347, 8.272, 15.351], [7.958, 5.914, 12.601], [6.824, 4.47, 10.577], [1.279, 3.988, 12.33], [9.596, 9.655, 14.703], [4.66, 7.933, 14.212], [9.032, 6.34, 14.481], [5.695, 0.719, 16.238], [8.923, 3.935, 17.87], [0.158, 6.341, 19.092], [5.181, 9.567, 17.741], [5.688, 7.029, 17.669], [6.068, 9.38, 15.394], [8.971, 8.426, 17.939], [2.079, -0.145, 12.063], [1.08, 0.716, 14.577]]}, "notes_on_the_results": {"known_limit": "Where our DFT code holds a lanthanide's 4f shell in the core, it uses pslibrary's PAW files with an added f projector. That projector was set by agreement with VASP, so a repeat in VASP isn't wholly independent. "}, "run_times": ["melt and quench of 2 cells with the learned potential PET-MAD, 64 runs (166 atoms): 2,493 to 5,575 s each on 4 vCPUs (AMD EPYC, Intel Xeon).", "r²SCAN relaxation in our DFT code, 127 runs (166 atoms): 112 to 939 s each on 16 vCPUs (AMD EPYC, Intel Xeon).", "HSE06 single point in our DFT code, 4 runs (166 atoms): 434 to 899 s each on 16 vCPUs (AMD EPYC, Intel Xeon)."]}